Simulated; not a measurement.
{"formula": "CsYbInTe3", "space_group": "Cmcm", "property": "magnetic ground state among collinear orders", "method": {"name": "r²SCAN+rVV10", "program": "dft", "known_error": "On compounds of Ce, Yb and the actinides in our tests, it told rightly whether a magnet has a net moment or is an antiferromagnet in 29 of 41, and gave moments to 30 of 43 that have no magnetic order. Its competing phases and elements may have used any of our builds. Put on one zero, their energies agreed within 0.13 meV per atom in nine of ten, but about one magnetic run in fifty ended in another state."}, "notes": ["The moments are spins alone, and a site's is that within a sphere whose radius is about 0.4 of its atom's shortest bond.", "The values with spin–orbit coupling rest on a further run, with no atom moved and the spins started along c. All the others leave it out.", "r²SCAN binds trivalent Yb too weakly, by about 0.6 eV for each Yb atom beyond its usual error, and divalent YbCl₂ by 0.4, in our tests against measurement."], "caution": "Some of these results are doubtful; see the notes after them.", "values": {"magnetic_order": "ferromagnetic", "kind_of_order_is_decided_in_this_method": false, "net_moment_μB_per_formula_unit": 0.13, "magnetisation_T": 0.007, "site_moments_μB": {"Yb": 0.14}, "spin_polarisation_at_fermi_level_percent": -84, "with_spin_orbit": {"net_spin_moment_μB_per_formula_unit": 0.1}, "without_it_on_the_same_k_points": {"net_spin_moment_μB_per_formula_unit": 0.11}, "list_of_orders": [{"order": "parallel spins", "energy_meV_per_magnetic_atom": 0}, {"order": "no moments", "energy_meV_per_magnetic_atom": 5.5}]}, "structure": {"cell": {"a": 4.6, "b": 16.79, "c": 11.892}, "sites": [["Cs", "4c", 0, 0.2518, 0.25], ["Yb", "4a", 0, 0, 0], ["In", "4c", 0, 0.5388, 0.25], ["Te", "4c", 0, 0.9357, 0.25], ["Te", "8f", 0, 0.3747, 0.5519]], "relaxed_in": "r²SCAN+rVV10", "starting_structure": "a calculated one from the Open Quantum Materials Database"}, "ground_state": {"method": "r²SCAN+rVV10", "program": "dft", "energy_above_hull_meV_per_atom": 25}, "notes_on_the_results": {"notes": ["By their coarse meshes of k-points, the list's energies can be several meV off.", "The polarisation is averaged over about 0.1 eV, and is negative since it favours the minority spin.", "The magnetic order is undecided, since no order with opposed spins was tried. The values are for parallel spins. The pairs that Te bridges at over 140° are Yb–Te–Yb at 5.95 Å (140°). DFT often gives a metal weak moments that the real one lacks, so this one's may not be real.", "This is the lowest state found from two collinear starts. The list's distances and energies, per Yb, are from rougher runs with fewer k-points, on the structure relaxed from parallel spins. With the two compared states relaxed and with the full k-points, the best other state lies 9.2 meV per Yb higher.", "r²SCAN puts ytterbium's filled 4f states too high, which often closes a gap, and then makes its magnetic order and spin polarisation unreliable. In that functional the crystal's electrons nearly fill whole bands, so the real one may well be a semiconductor.", "Spin–orbit coupling takes the ground state's density of states at the Fermi level from 0.56 to 2.17 per eV per atom. So large a change may come from a sharp peak, and is then unreliable.", "Its moment on Yb probably comes from its 4f states lying too high, since divalent Yb has none."]}}